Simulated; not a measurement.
{"formula": "CdGaSbTe", "space_group": "R3m", "property": "effective masses", "method": {"name": "r²SCAN+rVV10 without spin–orbit coupling or phonons, as the bare bands' conductivity masses, averaged over each edge's carriers at 300 K", "program": "The DFT code and BoltzTraP2 26.3.1"}, "notes": ["A carrier's mass is the harmonic mean over directions.", "The distance to the next band is the least at one k-point, among the states within 0.1 eV of the edge.", "Spin–orbit coupling on its heavy atoms can change the masses markedly.", "Spin–orbit coupling splits a degenerate valence top, and can make the holes' density-of-states mass lighter.", "The remaining notes are on the crystal's structure and ground state.", "The ground state's two gaps alone don't show whether spin–orbit coupling has inverted the bands.", "Without spin–orbit coupling, a narrow gap in r²SCAN+rVV10 of a compound of Sb, Te, Hg or Tl can be too wide as well as too narrow.", "With spin–orbit coupling a gap in r²SCAN+rVV10 is usually too narrow, unless the bands are inverted, so it needn't be nearer the real one than the gap without."], "caution": "Some of these results are doubtful; see the notes after them.", "structure": {"cell": {"a": 4.419, "c": 22.229}, "sites": [["Cd", "3a", 0, 0, 0], ["Ga", "3a", 0, 0, 0.4945], ["Sb", "3a", 0, 0, 0.1249], ["Te", "3a", 0, 0, 0.6143]], "relaxed_in": "r²SCAN+rVV10", "starting_structure": "a calculated one, made by putting other elements into a structure from the Materials Project or the Crystallography Open Database and relaxing it with the learned potential PET-OMat"}, "values": {"electron_mass_mₑ": 0.039, "electron_masses_by_direction_mₑ": {"in the ab plane": 0.032, "along c": 0.075}, "electron_density_of_states_mass_mₑ": 0.036, "effective_density_of_conduction_states_at_300_K_per_cm3": 1.7e+17, "conduction_bottom_at": "Γ", "distance_to_the_next_conduction_band_eV": 1.33, "hole_mass_mₑ": 0.33, "hole_masses_by_direction_mₑ": {"in the ab plane": 0.25, "along c": 1.0}, "hole_density_of_states_mass_mₑ": 0.83, "effective_density_of_valence_states_at_300_K_per_cm3": 1.9e+19, "valence_top_at": "Γ", "distance_to_the_next_valence_band_eV": 0.0}, "ground_state": {"method": "r²SCAN+rVV10", "program": "dft", "energy_above_hull_meV_per_atom": 42, "magnetic_order": "none"}, "notes_on_the_results": {"notes": ["Two bands meet at the valence top."], "on_the_method": {"known_error": "Spin–orbit coupling takes much of this crystal's gap, so these masses can be far off, which our tests don't cover."}}, "run_times": {"this_property": ["r²SCAN+rVV10 single point with band energies, 4 runs (4 atoms, 196 k-points): from 9 s (bands at 58 k-points) to 30 s (bands at 253 k-points) on 4 vCPUs (AMD EPYC), summing to 81 s.", "r²SCAN+rVV10 single point with band energies, 2 runs (4 atoms, 196 k-points, bands at 320 k-points): 9 s each on 16 vCPUs (AMD EPYC).", "BoltzTraP2, band interpolation and Boltzmann transport (4 atoms, 4 bands, 672 irreducible k-points): 41 s on 4 vCPUs (AMD EPYC).", "Together these used 13 vCPU-minutes."]}}